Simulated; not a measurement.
{"formula": "C11H11ClN2O2S", "space_group": "P-1", "property": "band gap", "method": {"name": "HSE06, without phonons or spin–orbit coupling, but for the values that name the coupling", "program": "dft", "known_error": ""}, "notes": ["HSE06's band edges were sought on its k-mesh, at points where the ground state's bands lie at or near their edges, and where its own levels pointed to a narrower gap. So a place that symmetry doesn't fix is usually taken from those bands, and is only rough.", "Coordinates of k are in the reciprocal axes of the conventional cell."], "structure": {"cell": {"a": 7.053, "b": 8.519, "c": 10.881, "alpha": 105.69, "beta": 111.46, "gamma": 96.72}, "sites": [["C", "2i", 0.0244, 0.2226, 0.2431], ["C", "2i", 0.0428, 0.0715, 0.7854], ["C", "2i", 0.0617, 0.0627, 0.1969], ["C", "2i", 0.0485, 0.4944, 0.2241], ["C", "2i", 0.1068, 0.755, 0.6886], ["C", "2i", 0.1778, 0.052, 0.7168], ["C", "2i", 0.2029, 0.8907, 0.6664], ["C", "2i", 0.2561, 0.8989, 0.102], ["C", "2i", 0.2822, 0.2028, 0.7045], ["C", "2i", 0.2961, 0.2179, 0.5865], ["C", "2i", 0.4473, 0.4739, 0.7925], ["H", "2i", 0.0218, 0.1963, 0.8239], ["H", "2i", 0.1192, 0.5369, 0.8427], ["H", "2i", 0.0792, 0.5657, 0.3322], ["H", "2i", 0.1349, 0.6328, 0.6507], ["H", "2i", 0.1362, 0.5695, 0.1869], ["H", "2i", 0.1193, 0.798, 0.0255], ["H", "2i", 0.2383, 0.1239, 0.4839], ["H", "2i", 0.3307, 0.8683, 0.1972], ["H", "2i", 0.368, 0.917, 0.0569], ["H", "2i", 0.3721, 0.2889, 0.1355], ["H", "2i", 0.425, 0.3553, 0.0109], ["O", "2i", 0.1241, 0.3454, 0.2153], ["O", "2i", 0.1976, 0.0544, 0.1353], ["N", "2i", 0.3675, 0.3477, 0.8208], ["N", "2i", 0.4641, 0.3687, 0.1147], ["S", "2i", 0.4169, 0.4215, 0.6181], ["Cl", "2i", 0.3567, 0.8487, 0.5731]], "relaxed_in": "r²SCAN+rVV10", "starting_structure": "a measured one from the Crystallography Open Database"}, "values": {"band_gap_eV": 3.91, "gap_type": "indirect", "valence_top_at": "zone-boundary point k = (0, 0, 0.5)", "conduction_bottom_at": "near k = (0.38, −0.13, 0.12)", "least_direct_gap_eV": 3.95, "least_direct_gap_at": "near k = (0.22, −0.16, 0.4)", "band_gap_with_spin_orbit_eV": 3.91}, "ground_state": {"method": "r²SCAN+rVV10", "program": "dft", "energy_above_hull_meV_per_atom": 290, "band_gap_eV": 3.16, "magnetic_order": "none"}, "notes_on_the_results": {"notes": ["Spin–orbit coupling doesn't change the gap in r²SCAN on this structure, and so is taken not to change HSE06's.", "The remaining notes are on the crystal's structure and ground state.", "Its volume ends 7% smaller than in the measured structure from which it began. The calculation leaves out thermal and zero-point expansion."]}, "run_times": {"this_property": ["HSE06 single point with band energies (56 atoms, 12 k-points, bands at 8 k-points): 45 s on 16 vCPUs (Intel Xeon).", "r²SCAN single point, 2 runs (56 atoms): 14 s (24 k-points) and 31 s (72 k-points) on 16 vCPUs (Intel Xeon).", "r²SCAN single point with band energies, 2 runs (56 atoms, 24 k-points): 24 s (bands at 23 k-points) and 53 s (bands at 86 k-points) on 16 vCPUs (Intel Xeon).", "r²SCAN+SOC single point with band energies (56 atoms, 24 k-points, with a search for the band edges over many further k-points): 40 s on 16 vCPUs (Intel Xeon).", "Together these used 55 vCPU-minutes.", "Of these, the runs added for a study of the band edges with spin–orbit coupling (methods run: r²SCAN, r²SCAN+SOC) used 43 vCPU-minutes.", "A calculation may also rest on runs that weren't added for it."]}}